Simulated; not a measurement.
{"material": "amorphous Ge₃₅Se₆₅", "nominal_atomic_percent": {"Ge": 35.0, "Se": 65.0}, "how_its_cells_were_made": "A learned potential (a NEP) cooled 6 melts of about 100 atoms (starting temperature 1200 K) at 0.7 K/ps, under 0.3 GPa, and another, PET-MAD, annealed them. VASP, in r²SCAN+rVV10 without spin, then relaxed each glass's atoms and volume at 0 K. The melts were cooled under a load, which was chosen to bring six trial glasses near their measured densities. So fast a quench leaves more disorder than a real glass has, and the composition may really crystallise or unmix.", "cells": 6, "density": {"method": "The volume that VASP's r²SCAN+rVV10 gave after the learned potential's quench.", "known_error": "It was about 4% under the measured density in 32 chalcogenide glasses and films.", "g_per_cm3": 4.23}, "thermal_conductivity": {"method": "Calculated by the harmonic theory of Allen and Feldman, in r²SCAN+rVV10 without spin, by our plane-wave PAW DFT code. That relaxed each cell's atoms again at its volume, to 0.003 eV/Å, and found its force constants by perturbation theory, at 300 eV and Γ. They were interpolated to 4×4×4 wavevectors, with the long-ranged forces of the Born charges. A mode's diffusivity sums its couplings to the others by the heat flux, and we gave that sum's delta function a Gaussian's standard deviation of 0.41 to 0.43 meV, which is four spacings of the lower half of the modes. The modes have Bose–Einstein statistics, and the structure is frozen at every temperature. Anharmonicity, the long free paths of sound waves, any electrons' heat and a film's interfaces are left out.", "known_error": "It usually reads low, and it failed its check on changes. For about 35 chalcogenide glasses and films at room temperature, it gave a median of about 0.75 of the measured value, and 0.6 to 1.15 for eight in ten. Most bulk selenides read about 0.7, as did Ge₂Sb₂Te₅, the best-measured film, while one laboratory's films and two Te-rich glasses mostly read high. It followed the changes among bulk Ge–Ga–Se glasses, but among like tellurides it did worse than assuming none. Other temperatures are unchecked, and many such glasses soften or crystallise below 600 K.", "numerical_tests": "In tests on about ten chalcogenide cells, another k-point moved the value at 300 K by up to 4%, and the recommended 500 eV by about 1% at most. Leaving out the Born charges' forces lowered it by 2 to 6%. VASP's force constants, with our own sum, gave 7% more in one cell. Twice the atoms moved GeSe₂'s by −1 ± 3%.", "at_300_k_w_per_m_k": 0.157, "its_standard_error_over_the_cells": 0.004, "by_cell_at_300_k_w_per_m_k": {"1": 0.156, "2": 0.17, "3": 0.145, "4": 0.16, "5": 0.148, "6": 0.166}, "thermal_diffusivity_at_300_k_mm2_per_s": 0.122, "by_temperature_w_per_m_k": {"100 K": 0.137, "150 K": 0.148, "200 K": 0.153, "250 K": 0.156, "300 K": 0.157, "400 K": 0.159, "500 K": 0.16, "600 K": 0.16}}, "minimum_thermal_conductivity": {"method": "Cahill and Pohl's formula, for comparison, with the speeds of sound from Voigt's averages of VASP's r²SCAN+rVV10 elastic constants. For those a learned potential proposed how the ions follow a strain.", "known_error": "It reads high. For about 35 chalcogenides, the value at 300 K was a median 1.3 times the measured one, and 1.1 to 2.1 for eight in ten. Such cells' Young's moduli average about 14% under the measured ones, so the speeds are probably a little low.", "longitudinal_and_transverse_speeds_km_per_s": [2.2, 1.22], "at_300_k_w_per_m_k": 0.26, "at_high_temperature_w_per_m_k": 0.27}, "thermodynamics": {"method": "Our harmonic sums over the same r²SCAN+rVV10 modes of our DFT code, at constant volume.", "known_error": "They weren't checked against measurements. They leave out anharmonicity, expansion, the glass transition and the configurational entropy.", "heat_capacity_j_per_g_k": {"100 K": 0.216, "150 K": 0.262, "200 K": 0.286, "250 K": 0.298, "300 K": 0.306, "400 K": 0.314, "500 K": 0.318, "600 K": 0.32}, "vibrational_entropy_at_300_k_j_per_k_and_mole_of_atoms": 39.5, "zero_point_energy_mev_per_atom": 28.7}, "vibrations": {"method": "Our sums over the same harmonic r²SCAN+rVV10 modes and Allen–Feldman diffusivities of our DFT code, with the cells pooled. A participation ratio is 1 where all atoms share a mode's energy equally.", "known_error": "They weren't checked against measurements. In four cells of various glasses, VASP's wavenumbers agreed within about 5 cm⁻¹ (root mean square). So small a cell describes the lowest band poorly, and overstates a localised mode's participation ratio.", "columns": ["per cent of the modes", "their mean diffusivity in mm²/s", "per cent of the conductivity at 300 K", "their mean participation ratio at Γ", "per cent of the infrared intensity at Γ, by the Born charges of every cell"], "by_wavenumber_per_cm": {"0 to 20": [2.4, 0.488, 10.1, 0.41, 0.1], "20 to 40": [7.0, 0.307, 18.8, 0.45, 0.4], "40 to 60": [9.2, 0.225, 18.0, 0.45, 0.9], "60 to 80": [10.9, 0.181, 17.1, 0.46, 1.7], "80 to 100": [11.0, 0.139, 13.1, 0.46, 2.6], "100 to 120": [7.9, 0.097, 6.5, 0.41, 2.4], "120 to 140": [4.9, 0.073, 3.0, 0.34, 1.6], "140 to 160": [2.8, 0.037, 0.9, 0.2, 1.8], "160 to 180": [2.2, 0.014, 0.3, 0.09, 3.7], "180 to 200": [5.5, 0.021, 1.0, 0.15, 5.6], "200 to 220": [5.9, 0.018, 0.9, 0.14, 5.4], "220 to 240": [4.2, 0.018, 0.6, 0.11, 11.1], "240 to 260": [5.7, 0.056, 2.5, 0.19, 27.7], "260 to 280": [5.7, 0.064, 2.7, 0.23, 13.7], "280 to 300": [7.1, 0.051, 2.7, 0.22, 11.2], "300 to 320": [6.3, 0.039, 1.8, 0.18, 8.2], "320 to 340": [1.5, 0.014, 0.2, 0.09, 1.9]}}, "dielectric_response": {"method": "Perturbation theory in r²SCAN+rVV10 by our DFT code, on one shifted k-point, with the ions' part from the harmonic modes at Γ. One soft mode can dominate that part in a cell, so these are medians over every cell.", "known_error": "These weren't checked against measurements, and defect levels in a quenched cell's gap can inflate them. In 99 chalcogenide cells the electronic constant was a median 6% above that of a method in VASP, and the static one 9%. In cell 4, the program warned that the k-points may be too few for this response.", "electronic_dielectric_constant": 6.52, "static_dielectric_constant": 9.72, "mean_born_charges_e": {"Ge": 2.33, "Se": -1.25}}, "run_times": ["r²SCAN+rVV10 relaxation, perturbation theory with a field and Allen–Feldman sums in our DFT code, 6 runs (100 atoms): 981 to 1,505 s each on 16 vCPUs (AMD EPYC)."]}